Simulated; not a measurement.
{"formula": "BaMg4Mn6O15", "space_group": "Im-3m", "property": "relaxed structure and formation energy", "method": {"name": "r²SCAN+U (U = 1.7 eV on Mn)", "program": "dft", "known_error": "On oxides and halides with a U in our tests, it missed measured formation enthalpies by 0.03 eV per atom and volumes by 1% on average. Its competing phases and elements may have used any of our builds. Put on one zero, their energies agreed within 0.13 meV per atom in nine of ten, but about one magnetic run in fifty ended in another state."}, "notes": ["A learned potential took the relaxation's first steps, and DFT finished it. No distortion of lower symmetry was looked for, except any that an order of spins or orbitals brings, so the crystal may be unstable against one.", "The hull is built from a list of measured and predicted phases of these elements, in the same method. Most of those were relaxed by a learned potential and then loosely by DFT, which in a few left the potential's cell as it was.", "The energies of the metals with a U, and of O₂, F₂ and Cl₂, each have a shift that is fitted to measured formation enthalpies.", "The states at the Fermi level are averaged over about 0.1 eV.", "A label such as O1 counts that element's sites, in the structure's order.", "The formation energy is relative to bcc Ba, hcp Mg, Mn's fitted energy and O₂'s fitted energy.", "r²SCAN+U can choose the wrong magnetic order, or give one to a crystal that really has none."], "caution": "Some of these results are doubtful; see the notes after them.", "values": {"formation_energy_eV_per_atom": -2.443, "energy_above_hull_meV_per_atom": 2, "band_gap_eV": 0.0, "states_at_fermi_level_per_eV_per_atom": 0.06, "unenhanced_sommerfeld_coefficient_mJ_per_K2_per_mol_of_atoms": 0.14, "density_g_per_cm3": 4.72, "volume_Å3_per_atom": 10.89, "magnetic_order": "ferromagnetic", "kind_of_order_is_decided_in_this_method": true, "net_moment_μB_per_formula_unit": 22.0, "dimensions_of_bonding": 3, "is_polar": false, "nearest_neighbours_Å": {"Mn–O": 1.94, "Mg–O": 2.08, "Ba–O": 3.11}, "neighbours": {"Ba": "12 O at 3.11 Å [BaO₁₂ cuboctahedron]", "Mg": "6 O at 2.08 Å [MgO₆ octahedron, angles 83 to 97°]", "Mn": "6 O (4 at 1.94 and 2 at 2.07 Å) [MnO₆ octahedron, angles 86 to 94°]", "O1": "4 Mn at 2.07 Å", "O2": "2 Mn at 1.94 Å, 2 Mg at 2.08 Å and 1 Ba at 3.11 Å"}, "shortest_distances_of_other_pairs_Å": {"Mg–Mn": 2.93, "Mn–Mn": 2.93, "Ba–Mg": 3.58}, "lowest_mixture_of_other_formulas": [{"formula": "MgMn2O4", "space_group": "I4_1/amd", "share_of_atoms": 0.538, "formation_energy_eV_per_atom": -2.335, "structure_is_from": "the Materials Project"}, {"formula": "Mg2MnO4", "space_group": "P4_122", "share_of_atoms": 0.269, "formation_energy_eV_per_atom": -2.598, "structure_is_by_analogy": true}, {"formula": "BaMnO3", "space_group": "P6_3mc", "share_of_atoms": 0.192, "formation_energy_eV_per_atom": -2.539, "structure_is_from": "the Materials Project"}], "energy_above_that_mixture_meV_per_atom": 2}, "structure": {"cell": {"a": 8.273}, "sites": [["Ba", "2a", 0, 0, 0], ["Mg", "8c", 0.25, 0.25, 0.25], ["Mn", "12d", 0.25, 0, 0.5], ["O", "6b", 0, 0.5, 0.5], ["O", "24h", 0, 0.266, 0.266]], "relaxed_in": "r²SCAN+U (U = 1.7 eV on Mn)", "before_relaxation": {"source": "a guess, made by putting other elements into another crystal's structure, and relaxing or resizing it with learned potentials", "space_group": "R32", "cell": {"a": 11.649, "c": 7.122}, "sites": [["Ba", "3a", 0, 0, 0], ["Mg", "3b", 0, 0, 0.5], ["Mg", "9e", 0.5007, 0, 0.5], ["Mn", "9e", 0.2521, 0, 0.5], ["Mn", "9e", 0.7507, 0, 0.5], ["O", "9d", 0.2635, 0, 0], ["O", "9d", 0.4852, 0, 0], ["O", "9d", 0.733, 0, 0], ["O", "18f", 0.0879, 0.1779, 0.6445]]}}, "notes_on_the_results": {"notes": ["The crystal's relaxation began in space group R32 with 26 atoms in the primitive cell, and ended within 0.03 Å of the higher symmetry of space group Im-3m.", "Through its 12 O, Ba shares faces with 8 Mg, and corners with 24 Mn. Through its 6 O, Mg shares faces with 2 Ba, edges with 6 Mn, and corners with 6 Mg (Mg–O–Mg 170°). Through its 6 O, Mn shares edges with 4 Mg and 4 Mn, and corners with 4 Ba and 2 Mn (Mn–O–Mn 180°).", "No other structure of this formula was found to lie lower.", "Occupations of the d shells' natural orbitals, out of 1 for each spin, with U = 1.7 eV on Mn: Mn, majority 1.00, 0.99 × 2, 0.83, 0.52 and minority 0.26, 0.19, 0.09, 0.08 × 2.", "The electrons with a U may settle in several states, and this is the lowest that a search found in this cell.", "The crystal comes out as a metal with its U, which suits insulators: a U favours moments, and an order of charges or orbitals that would open a gap can be missed."]}, "run_times": {"relaxation_and_ground_state": ["The learned potential PET-OMat, first guess at the structure, which DFT may not use (26 atoms): 13 s on 4 vCPUs (AMD EPYC).", "r²SCAN+U single point, 4 runs (26 atoms, spin-polarised): from 12 s (3×3×3 k-mesh, light settings) to 38 s (32 k-points) on 4 vCPUs (AMD EPYC), summing to 97 s.", "r²SCAN+U single point, 9 runs (spin-polarised, light settings): from 19 s to 62 s (both of those: 26 atoms, 5×5×5 k-mesh) on 16 vCPUs (AMD EPYC), summing to 5.8 min.", "r²SCAN+U search for the lowest filling of the orbitals, 2 runs (26 atoms, 2×2×2 k-mesh, spin-polarised, light settings): 10 to 23 s each on 4 vCPUs (AMD EPYC).", "r²SCAN+U relaxation, 5 runs (spin-polarised): from 50 s (26 atoms, 7×7×7 k-mesh, 2 steps) to 9.2 min (52 atoms, 80 k-points, 18 steps) on 16 vCPUs (AMD EPYC), summing to 17 min.", "r²SCAN+U single point with band energies, 3 runs (26 atoms, 432 k-points, spin-polarised): from 54 s (bands at 9 k-points) to 1.8 min (bands at 103 k-points) on 16 vCPUs (AMD EPYC), summing to 3.7 min.", "Together these used 7.3 vCPU-hours."]}}